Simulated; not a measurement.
{"material": "amorphous Al₀.₆P₀.₄O₁.₃₈N₀.₃₅ on GaN", "family": "amorphous insulators on GaN and silicon carbide", "design": {"channel": "GaN", "host": "Al", "guest": "P", "share": 0.4, "nitrogen": 0.2}, "what": "one periodic stack of amorphous Al₀.₆P₀.₄O₁.₃₈N₀.₃₅ and GaN(0001), with two interfaces", "formula": "Al27Ga120H18N137O69P18", "method": "Quenched from the melt with the learned potential PET-MAD, and partly relaxed in r²SCAN with the channel's inner planes held. The barriers use this stack's line-up, HSE06 edges for the channel, and dielectric-dependent PBE0 edges for the vibrating glass. The channel is two mirrored halves, whose backs are capped with hydrogen and face each other across a gap.", "check_against_measurements": {"summary": "Barriers for holes were compared with 18 photoemission values from three groups, mostly of simple oxides on GaN. A change of insulator within one group's values was 0.63 eV off, against 1.03 eV for predicting no change, but among the metal oxides alone it was hardly better than predicting no change. Barriers for electrons failed the same check (1.6 eV off, no better than no change), and oxynitrides, the interface's own dipole and the other properties are unchecked.", "properties": {"barrier for holes": {"bar": "missed, with an error in a change of 0.63 eV, where 0.5 was allowed and predicting no change gives 1.03", "least_change_taken_as_resolved": "0.65 eV"}}, "failed": {"barrier for electrons": "an error in a change of 1.63 eV, against a bar of 0.50 and 1.60 for predicting no change"}}, "known_limit": "Against 12 measured cases on GaN and SiC, ten of this method's conduction edges were within about 0.8 eV, as often high as low. MgO's was about 3 eV too low, and that of an oxide of Al and Ti 1.5 eV too high. So a change in the barrier for electrons between insulators was no better than predicting none.", "caveats": ["By our own rule, a cell is partly crystallised if its cations' strongest Bragg peak is over half a perfect crystal's. Glassy ones have 0.15 to 0.4 of it, and some lie between.", "The hybrid's gaps of these glasses can miss those of real films by about 2 eV either way. Silica's is 9.9 eV against a measured 8.9 (Afanas'ev and Stesmans, 2000), and MgO's barriers on GaN are 2.3 eV for holes and 0.1 for electrons, against a measured 1.2 and 2.8 (Supardan and colleagues, 2019)."], "against_photoemission": "This very pair wasn't compared. In the check's Al₂O₃ on GaN, the insulator's conduction edge over the channel's valence edge is 0.13 eV above the median of 3 series of measurements (whose values span 0.8 eV), and the barrier for holes is within 0.1 eV of the median of 2 series of measurements (whose values span 0.8 eV). In the check's Al₀.₆₄Ti₀.₃₆O₁.₆₈ on GaN, the insulator's conduction edge over the channel's valence edge is 1.55 eV above one group's measured value, and the barrier for holes is 0.66 eV above one group's measured value. Nitrogen moves the valence edge, and this design may miss by another amount.", "quench_ps": 13.8, "partly_crystallised": false, "strongest_bragg_peak_of_the_cations": 0.181, "barriers_ev": {"electrons": 2.751, "holes": 1.461}, "r2scan_gap_at_one_k_point_ev": 0.891, "largest_force_left_ev_angstrom": 0.486, "structure_from_learned_potential": {"lattice_angstrom": [[9.567, 5.524, 0.0], [-9.567, 5.524, 0.0], [0.0, 0.0, 47.317]], "sites_fractional": [["Ga", 0.0014, 0.4946, 0.592], ["Ga", 0.1653, 0.8322, 0.5916], ["Ga", 0.9977, 0.0005, 0.5899], ["Ga", 0.167, 0.3278, 0.5937], ["Ga", 0.3306, 0.6624, 0.5928], ["Ga", 0.329, 0.1629, 0.5917], ["Ga", 0.5041, 0.4994, 0.5968], ["Ga", 0.6611, 0.83, 0.597], ["Ga", 0.4995, 0.0027, 0.5912], ["Ga", 0.6619, 0.3259, 0.5917], ["Ga", 0.8358, 0.6638, 0.5919], ["Ga", 0.8358, 0.1637, 0.5918], ["N", 0.1634, 0.6645, 0.5791], ["N", 0.3284, 0.9971, 0.5775], ["N", 0.1648, 0.1651, 0.5774], ["N", 0.3369, 0.4966, 0.5813], ["N", 0.4985, 0.8328, 0.5802], ["N", 0.4984, 0.3325, 0.5803], ["N", 0.667, 0.6654, 0.5822], ["N", 0.8268, 0.9924, 0.5782], ["N", 0.6711, 0.1674, 0.5786], ["N", 0.8319, 0.4949, 0.5796], ["N", 0.9981, 0.8316, 0.5789], ["N", 0.0043, 0.3326, 0.5787], ["Ga", 0.1664, 0.6665, 0.5379], ["Ga", 0.3326, 0.9998, 0.5373], ["Ga", 0.1665, 0.167, 0.5372], ["Ga", 0.334, 0.4989, 0.539], ["Ga", 0.5008, 0.8336, 0.5387], ["Ga", 0.4995, 0.3338, 0.5384], ["Ga", 0.6661, 0.6672, 0.5393], ["Ga", 0.8317, 0.9985, 0.5378], ["Ga", 0.6677, 0.1669, 0.5376], ["Ga", 0.8334, 0.4992, 0.538], ["Ga", 0.0001, 0.8334, 0.5376], ["Ga", 0.0009, 0.3329, 0.5379], ["N", 0.0, 0.5, 0.5246], ["N", 0.1667, 0.8333, 0.5246], ["N", 0.0, 0.0, 0.5246], ["N", 0.1667, 0.3333, 0.5246], ["N", 0.3333, 0.6667, 0.5246], ["N", 0.3333, 0.1667, 0.5246], ["N", 0.5, 0.5, 0.5246], ["N", 0.6667, 0.8333, 0.5246], ["N", 0.5, 0.0, 0.5246], ["N", 0.6667, 0.3333, 0.5246], ["N", 0.8333, 0.6667, 0.5246], ["N", 0.8333, 0.1667, 0.5246], ["Ga", 0.0, 0.5, 0.4832], ["Ga", 0.1667, 0.8333, 0.4832], ["Ga", 0.0, 0.0, 0.4832], ["Ga", 0.1667, 0.3333, 0.4832], ["Ga", 0.3333, 0.6667, 0.4832], ["Ga", 0.3333, 0.1667, 0.4832], ["Ga", 0.5, 0.5, 0.4832], ["Ga", 0.6667, 0.8333, 0.4832], ["Ga", 0.5, 0.0, 0.4832], ["Ga", 0.6667, 0.3333, 0.4832], ["Ga", 0.8333, 0.6667, 0.4832], ["Ga", 0.8333, 0.1667, 0.4832], ["N", 0.1667, 0.6667, 0.4697], ["N", 0.3333, 1.0, 0.4697], ["N", 0.1667, 0.1667, 0.4697], ["N", 0.3333, 0.5, 0.4697], ["N", 0.5, 0.8333, 0.4697], ["N", 0.5, 0.3333, 0.4697], ["N", 0.6667, 0.6667, 0.4697], ["N", 0.8333, 1.0, 0.4697], ["N", 0.6667, 0.1667, 0.4697], ["N", 0.8333, 0.5, 0.4697], ["N", 0.0, 0.8333, 0.4697], ["N", 1.0, 0.3333, 0.4697], ["Ga", 0.1667, 0.6667, 0.4283], ["Ga", 0.3333, 1.0, 0.4283], ["Ga", 0.1667, 0.1667, 0.4283], ["Ga", 0.3333, 0.5, 0.4283], ["Ga", 0.5, 0.8333, 0.4283], ["Ga", 0.5, 0.3333, 0.4283], ["Ga", 0.6667, 0.6667, 0.4283], ["Ga", 0.8333, 1.0, 0.4283], ["Ga", 0.6667, 0.1667, 0.4283], ["Ga", 0.8333, 0.5, 0.4283], ["Ga", 0.0, 0.8333, 0.4283], ["Ga", 1.0, 0.3333, 0.4283], ["N", 0.0, 0.5, 0.4148], ["N", 0.1667, 0.8333, 0.4148], ["N", 0.0, 0.0, 0.4148], ["N", 0.1667, 0.3333, 0.4148], ["N", 0.3333, 0.6667, 0.4148], ["N", 0.3333, 0.1667, 0.4148], ["N", 0.5, 0.5, 0.4148], ["N", 0.6667, 0.8333, 0.4148], ["N", 0.5, 0.0, 0.4148], ["N", 0.6667, 0.3333, 0.4148], ["N", 0.8333, 0.6667, 0.4148], ["N", 0.8333, 0.1667, 0.4148], ["Ga", 0.0, 0.5, 0.3734], ["Ga", 0.1667, 0.8333, 0.3734], ["Ga", 0.0, 0.0, 0.3734], ["Ga", 0.1667, 0.3333, 0.3734], ["Ga", 0.3333, 0.6667, 0.3734], ["Ga", 0.3333, 0.1667, 0.3734], ["Ga", 0.5, 0.5, 0.3734], ["Ga", 0.6667, 0.8333, 0.3734], ["Ga", 0.5, 0.0, 0.3734], ["Ga", 0.6667, 0.3333, 0.3734], ["Ga", 0.8333, 0.6667, 0.3734], ["Ga", 0.8333, 0.1667, 0.3734], ["N", 0.1667, 0.6667, 0.3599], ["N", 0.3333, 1.0, 0.3599], ["N", 0.1667, 0.1667, 0.3599], ["N", 0.3333, 0.5, 0.3599], ["N", 0.5, 0.8333, 0.3599], ["N", 0.5, 0.3333, 0.3599], ["N", 0.6667, 0.6667, 0.3599], ["N", 0.8333, 1.0, 0.3599], ["N", 0.6667, 0.1667, 0.3599], ["N", 0.8333, 0.5, 0.3599], ["N", 0.0, 0.8333, 0.3599], ["N", 1.0, 0.3333, 0.3599], ["H", 0.3333, 1.0, 0.3383], ["H", 0.1667, 0.1667, 0.3383], ["H", 0.3333, 0.5, 0.3383], ["H", 0.5, 0.8333, 0.3383], ["H", 0.6667, 0.6667, 0.3383], ["H", 0.6667, 0.1667, 0.3383], ["H", 0.8333, 0.5, 0.3383], ["H", 0.0, 0.8333, 0.3383], ["H", 1.0, 0.3333, 0.3383], ["Ga", 0.0092, 0.51, 0.0021], ["Ga", 0.1683, 0.8367, 0.0012], ["Ga", 0.9995, 0.0065, 0.9999], ["Ga", 0.1681, 0.3364, 0.9995], ["Ga", 0.3368, 0.6691, 0.0069], ["Ga", 0.34, 0.1724, 0.001], ["Ga", 0.4965, 0.4971, 0.9952], ["Ga", 0.6702, 0.839, 0.9965], ["Ga", 0.4952, 0.998, 0.0005], ["Ga", 0.6742, 0.3402, 0.0002], ["Ga", 0.8341, 0.6696, 0.001], ["Ga", 0.8364, 0.1722, 0.9987], ["N", 0.1765, 0.6781, 0.0159], ["N", 0.3327, 0.0024, 0.0151], ["N", 0.1695, 0.1691, 0.0128], ["N", 0.334, 0.5011, 0.0138], ["N", 0.5045, 0.8362, 0.0133], ["N", 0.5066, 0.3381, 0.0132], ["N", 0.6636, 0.6677, 0.011], ["N", 0.8347, 0.0057, 0.0134], ["N", 0.6654, 0.1658, 0.012], ["N", 0.8377, 0.5064, 0.0152], ["N", 0.0018, 0.8388, 0.0132], ["N", 0.0019, 0.3373, 0.0133], ["Ga", 0.167, 0.6682, 0.0566], ["Ga", 0.3332, 0.0004, 0.0555], ["Ga", 0.1669, 0.1664, 0.0545], ["Ga", 0.3339, 0.4983, 0.0552], ["Ga", 0.5027, 0.8353, 0.0552], ["Ga", 0.5015, 0.3348, 0.0543], ["Ga", 0.665, 0.6663, 0.0533], ["Ga", 0.8333, 0.0006, 0.0544], ["Ga", 0.6669, 0.167, 0.0542], ["Ga", 0.8333, 0.5008, 0.0555], ["Ga", 0.0001, 0.8341, 0.0548], ["Ga", 0.0001, 0.3332, 0.0546], ["N", 0.0, 0.5, 0.0684], ["N", 0.1667, 0.8333, 0.0684], ["N", 0.0, 0.0, 0.0684], ["N", 0.1667, 0.3333, 0.0684], ["N", 0.3333, 0.6667, 0.0684], ["N", 0.3333, 0.1667, 0.0684], ["N", 0.5, 0.5, 0.0684], ["N", 0.6667, 0.8333, 0.0684], ["N", 0.5, 0.0, 0.0684], ["N", 0.6667, 0.3333, 0.0684], ["N", 0.8333, 0.6667, 0.0684], ["N", 0.8333, 0.1667, 0.0684], ["Ga", 0.0, 0.5, 0.1098], ["Ga", 0.1667, 0.8333, 0.1098], ["Ga", 0.0, 0.0, 0.1098], ["Ga", 0.1667, 0.3333, 0.1098], ["Ga", 0.3333, 0.6667, 0.1098], ["Ga", 0.3333, 0.1667, 0.1098], ["Ga", 0.5, 0.5, 0.1098], ["Ga", 0.6667, 0.8333, 0.1098], ["Ga", 0.5, 0.0, 0.1098], ["Ga", 0.6667, 0.3333, 0.1098], ["Ga", 0.8333, 0.6667, 0.1098], ["Ga", 0.8333, 0.1667, 0.1098], ["N", 0.1667, 0.6667, 0.1233], ["N", 0.3333, 1.0, 0.1233], ["N", 0.1667, 0.1667, 0.1233], ["N", 0.3333, 0.5, 0.1233], ["N", 0.5, 0.8333, 0.1233], ["N", 0.5, 0.3333, 0.1233], ["N", 0.6667, 0.6667, 0.1233], ["N", 0.8333, 1.0, 0.1233], ["N", 0.6667, 0.1667, 0.1233], ["N", 0.8333, 0.5, 0.1233], ["N", 0.0, 0.8333, 0.1233], ["N", 1.0, 0.3333, 0.1233], ["Ga", 0.1667, 0.6667, 0.1647], ["Ga", 0.3333, 1.0, 0.1647], ["Ga", 0.1667, 0.1667, 0.1647], ["Ga", 0.3333, 0.5, 0.1647], ["Ga", 0.5, 0.8333, 0.1647], ["Ga", 0.5, 0.3333, 0.1647], ["Ga", 0.6667, 0.6667, 0.1647], ["Ga", 0.8333, 1.0, 0.1647], ["Ga", 0.6667, 0.1667, 0.1647], ["Ga", 0.8333, 0.5, 0.1647], ["Ga", 0.0, 0.8333, 0.1647], ["Ga", 1.0, 0.3333, 0.1647], ["N", 0.0, 0.5, 0.1782], ["N", 0.1667, 0.8333, 0.1782], ["N", 0.0, 0.0, 0.1782], ["N", 0.1667, 0.3333, 0.1782], ["N", 0.3333, 0.6667, 0.1782], ["N", 0.3333, 0.1667, 0.1782], ["N", 0.5, 0.5, 0.1782], ["N", 0.6667, 0.8333, 0.1782], ["N", 0.5, 0.0, 0.1782], ["N", 0.6667, 0.3333, 0.1782], ["N", 0.8333, 0.6667, 0.1782], ["N", 0.8333, 0.1667, 0.1782], ["Ga", 0.0, 0.5, 0.2196], ["Ga", 0.1667, 0.8333, 0.2196], ["Ga", 0.0, 0.0, 0.2196], ["Ga", 0.1667, 0.3333, 0.2196], ["Ga", 0.3333, 0.6667, 0.2196], ["Ga", 0.3333, 0.1667, 0.2196], ["Ga", 0.5, 0.5, 0.2196], ["Ga", 0.6667, 0.8333, 0.2196], ["Ga", 0.5, 0.0, 0.2196], ["Ga", 0.6667, 0.3333, 0.2196], ["Ga", 0.8333, 0.6667, 0.2196], ["Ga", 0.8333, 0.1667, 0.2196], ["N", 0.1667, 0.6667, 0.2331], ["N", 0.3333, 1.0, 0.2331], ["N", 0.1667, 0.1667, 0.2331], ["N", 0.3333, 0.5, 0.2331], ["N", 0.5, 0.8333, 0.2331], ["N", 0.5, 0.3333, 0.2331], ["N", 0.6667, 0.6667, 0.2331], ["N", 0.8333, 1.0, 0.2331], ["N", 0.6667, 0.1667, 0.2331], ["N", 0.8333, 0.5, 0.2331], ["N", 0.0, 0.8333, 0.2331], ["N", 1.0, 0.3333, 0.2331], ["H", 0.3333, 1.0, 0.2546], ["H", 0.1667, 0.1667, 0.2546], ["H", 0.3333, 0.5, 0.2546], ["H", 0.5, 0.8333, 0.2546], ["H", 0.6667, 0.6667, 0.2546], ["H", 0.6667, 0.1667, 0.2546], ["H", 0.8333, 0.5, 0.2546], ["H", 0.0, 0.8333, 0.2546], ["H", 1.0, 0.3333, 0.2546], ["O", 0.1284, 0.4392, 0.6789], ["N", 0.1721, 0.8418, 0.8734], ["Al", 0.9935, 0.8506, 0.947], ["P", 0.2538, 0.7558, 0.8765], ["N", 0.1637, 0.1357, 0.6775], ["O", 0.6788, 0.3607, 0.6325], ["Al", 0.0686, 0.6055, 0.7295], ["N", 0.9789, 0.8267, 0.911], ["N", 0.2324, 0.6081, 0.7221], ["O", 0.921, 0.3922, 0.8691], ["O", 0.6291, 0.1331, 0.9263], ["O", 0.8292, 0.1491, 0.7245], ["Al", 0.4848, 0.9464, 0.6911], ["P", 0.1662, 0.162, 0.6427], ["O", 0.365, 0.1455, 0.9628], ["N", 0.339, 0.7908, 0.7799], ["O", 0.4861, 0.0493, 0.6265], ["O", 0.0468, 0.5805, 0.9672], ["P", 0.8044, 0.15, 0.6941], ["O", 0.2193, 0.9707, 0.7688], ["P", 0.3087, 0.3914, 0.9424], ["P", 0.3923, 0.6972, 0.6486], ["O", 0.7879, 0.6141, 0.7226], ["O", 0.7874, 0.7352, 0.8134], ["P", 0.7725, 0.0261, 0.8764], ["O", 0.4133, 0.5883, 0.8697], ["Al", 0.2516, 0.2606, 0.8828], ["N", 0.2926, 0.1454, 0.6311], ["O", 0.65, 0.5514, 0.779], ["O", 0.6785, 0.8823, 0.9597], ["P", 0.5993, 0.4078, 0.6553], ["O", 0.032, 0.0056, 0.7234], ["Al", 0.7757, 0.7647, 0.8495], ["P", 0.6275, 0.8115, 0.7274], ["O", 0.1848, 0.1111, 0.8641], ["O", 0.6517, 0.0914, 0.6841], ["O", 0.8792, 0.2861, 0.6773], ["N", 0.0079, 0.0091, 0.6325], ["O", 0.3539, 0.1438, 0.725], ["Al", 0.2595, 0.516, 0.8907], ["O", 0.8314, 0.0353, 0.9066], ["O", 0.1627, 0.856, 0.6318], ["Al", 0.2628, 0.96, 0.7327], ["O", 0.1725, 0.3255, 0.9612], ["O", 0.8706, 0.6828, 0.9616], ["O", 0.8887, 0.6633, 0.6308], ["O", 0.3776, 0.6051, 0.6756], ["Al", 0.4691, 0.4512, 0.7901], ["P", 0.2507, 0.5233, 0.6973], ["N", 0.7388, 0.4838, 0.6756], ["N", 0.4501, 0.4476, 0.9584], ["O", 0.0748, 0.5691, 0.7664], ["O", 0.9644, 0.9845, 0.9599], ["O", 0.2743, 0.2759, 0.9194], ["O", 0.3006, 0.5087, 0.9252], ["O", 0.5016, 0.6995, 0.629], ["O", 0.9331, 0.6158, 0.8783], ["N", 0.3343, 0.0021, 0.8229], ["Al", 0.0005, 0.833, 0.6462], ["O", 0.1025, 0.7228, 0.809], ["O", 0.8516, 0.1795, 0.9587], ["O", 0.094, 0.7837, 0.7323], ["O", 0.8825, 0.1412, 0.8571], ["P", 0.8655, 0.027, 0.6431], ["N", 0.1491, 0.5999, 0.8894], ["O", 0.5309, 0.6435, 0.725], ["O", 0.4123, 0.8328, 0.661], ["O", 0.773, 0.836, 0.7284], ["P", 0.0077, 0.7838, 0.883], ["P", 0.332, 0.0054, 0.9502], ["P", 0.7714, 0.4811, 0.7098], ["O", 0.3536, 0.014, 0.6792], ["O", 0.4156, 0.9426, 0.9641], ["Al", 0.8273, 0.0159, 0.9443], ["O", 0.5518, 0.4892, 0.6368], ["P", 0.7953, 0.636, 0.7923], ["O", 0.454, 0.4952, 0.8243], ["O", 0.5824, 0.8549, 0.7013], ["N", 0.87, 0.16, 0.6302], ["N", 0.8887, 0.0538, 0.6781], ["O", 0.5939, 0.8665, 0.754], ["N", 0.8948, 0.4435, 0.9194], ["O", 0.1718, 0.8956, 0.96], ["O", 0.9211, 0.5016, 0.7096], ["O", 0.9742, 0.4556, 0.6319], ["O", 0.745, 0.8854, 0.6338], ["Al", 0.892, 0.5386, 0.9511], ["O", 0.3545, 0.0135, 0.9187], ["Al", 0.007, 0.3194, 0.851], ["P", 0.4217, 0.497, 0.7366], ["O", 0.9515, 0.8227, 0.8567], ["Al", 0.8549, 0.4985, 0.6456], ["Al", 0.2722, 0.6189, 0.7634], ["O", 0.9135, 0.7332, 0.7706], ["Al", 0.0996, 0.7882, 0.7747], ["N", 0.3621, 0.5078, 0.7663], ["Al", 0.7776, 0.2694, 0.9385], ["Al", 0.0091, 0.3272, 0.6505], ["Al", 0.3301, 0.001, 0.6424], ["Al", 0.4769, 0.9311, 0.7589], ["O", 0.1578, 0.352, 0.8726], ["O", 0.4259, 0.3689, 0.8696], ["O", 0.3984, 0.9202, 0.725], ["O", 0.6701, 0.3469, 0.7254], ["Al", 0.2908, 0.8204, 0.8156], ["O", 0.6428, 0.6004, 0.8608], ["O", 0.2587, 0.6323, 0.6306], ["P", 0.9726, 0.507, 0.891], ["N", 0.9657, 0.8535, 0.6827], ["O", 0.4826, 0.3049, 0.6738], ["O", 0.488, 0.4083, 0.7354], ["P", 0.4846, 0.5133, 0.8566], ["Al", 0.5071, 0.2603, 0.7468], ["Al", 0.2311, 0.9998, 0.8515], ["O", 0.3031, 0.741, 0.8467], ["O", 0.5037, 0.1047, 0.7663], ["Al", 0.512, 0.0031, 0.9054], ["O", 0.7475, 0.3742, 0.9637], ["N", 0.1565, 0.2966, 0.634], ["Al", 0.0032, 0.5352, 0.8039], ["O", 0.3849, 0.8262, 0.8949], ["O", 0.4324, 0.2758, 0.7823], ["O", 0.7376, 0.8871, 0.8622], ["O", 0.6354, 0.029, 0.8775], ["O", 0.8379, 0.5304, 0.8032], ["Al", 0.3389, 0.1612, 0.6888], ["P", 0.0118, 0.0131, 0.6915], ["Al", 0.37, 0.0949, 0.7906], ["O", 0.3083, 0.4312, 0.7117], ["O", 0.0338, 0.4127, 0.8192], ["Al", 0.9124, 0.7989, 0.7224]]}, "structure_after_r2scan": {"lattice_angstrom": [[9.567, 5.524, 0.0], [-9.567, 5.524, 0.0], [0.0, 0.0, 47.317]], "sites_fractional": [["Ga", 0.002, 0.4925, 0.5924], ["Ga", 0.1664, 0.8309, 0.5916], ["Ga", 0.9981, 0.9986, 0.5903], ["Ga", 0.1673, 0.3261, 0.5944], ["Ga", 0.3313, 0.6609, 0.5928], ["Ga", 0.3295, 0.1618, 0.592], ["Ga", 0.505, 0.4988, 0.5973], ["Ga", 0.6617, 0.8281, 0.597], ["Ga", 0.5001, 0.0009, 0.5912], ["Ga", 0.6627, 0.3251, 0.5921], ["Ga", 0.8365, 0.6625, 0.5921], ["Ga", 0.8359, 0.1611, 0.5927], ["N", 0.1634, 0.6627, 0.5794], ["N", 0.3292, 0.9965, 0.5776], ["N", 0.1647, 0.1634, 0.5778], ["N", 0.3371, 0.4949, 0.5814], ["N", 0.499, 0.831, 0.5801], ["N", 0.4994, 0.3317, 0.5806], ["N", 0.668, 0.6641, 0.5821], ["N", 0.8275, 0.9909, 0.5784], ["N", 0.672, 0.1666, 0.5789], ["N", 0.8329, 0.4937, 0.5799], ["N", 0.999, 0.8304, 0.579], ["N", 0.0044, 0.3304, 0.5791], ["Ga", 0.1665, 0.6664, 0.538], ["Ga", 0.3326, 0.9998, 0.5373], ["Ga", 0.1665, 0.1669, 0.5375], ["Ga", 0.3341, 0.4985, 0.5392], ["Ga", 0.5008, 0.8334, 0.5386], ["Ga", 0.4998, 0.3338, 0.5386], ["Ga", 0.6661, 0.6669, 0.5394], ["Ga", 0.8318, 0.9985, 0.5379], ["Ga", 0.668, 0.167, 0.5378], ["Ga", 0.8336, 0.499, 0.5382], ["Ga", 0.0001, 0.8334, 0.5377], ["Ga", 0.0011, 0.3327, 0.5381], ["N", 0.0, 0.5, 0.5246], ["N", 0.1667, 0.8333, 0.5246], ["N", 0.0, 0.0, 0.5246], ["N", 0.1667, 0.3333, 0.5246], ["N", 0.3333, 0.6667, 0.5246], ["N", 0.3333, 0.1667, 0.5246], ["N", 0.5, 0.5, 0.5246], ["N", 0.6667, 0.8333, 0.5246], ["N", 0.5, 0.0, 0.5246], ["N", 0.6667, 0.3333, 0.5246], ["N", 0.8333, 0.6667, 0.5246], ["N", 0.8333, 0.1667, 0.5246], ["Ga", 0.0, 0.5, 0.4832], ["Ga", 0.1667, 0.8333, 0.4832], ["Ga", 0.0, 0.0, 0.4832], ["Ga", 0.1667, 0.3333, 0.4832], ["Ga", 0.3333, 0.6667, 0.4832], ["Ga", 0.3333, 0.1667, 0.4832], ["Ga", 0.5, 0.5, 0.4832], ["Ga", 0.6667, 0.8333, 0.4832], ["Ga", 0.5, 0.0, 0.4832], ["Ga", 0.6667, 0.3333, 0.4832], ["Ga", 0.8333, 0.6667, 0.4832], ["Ga", 0.8333, 0.1667, 0.4832], ["N", 0.1667, 0.6667, 0.4697], ["N", 0.3333, 1.0, 0.4697], ["N", 0.1667, 0.1667, 0.4697], ["N", 0.3333, 0.5, 0.4697], ["N", 0.5, 0.8333, 0.4697], ["N", 0.5, 0.3333, 0.4697], ["N", 0.6667, 0.6667, 0.4697], ["N", 0.8333, 1.0, 0.4697], ["N", 0.6667, 0.1667, 0.4697], ["N", 0.8333, 0.5, 0.4697], ["N", 0.0, 0.8333, 0.4697], ["N", 1.0, 0.3333, 0.4697], ["Ga", 0.1667, 0.6667, 0.4283], ["Ga", 0.3333, 1.0, 0.4283], ["Ga", 0.1667, 0.1667, 0.4283], ["Ga", 0.3333, 0.5, 0.4283], ["Ga", 0.5, 0.8333, 0.4283], ["Ga", 0.5, 0.3333, 0.4283], ["Ga", 0.6667, 0.6667, 0.4283], ["Ga", 0.8333, 1.0, 0.4283], ["Ga", 0.6667, 0.1667, 0.4283], ["Ga", 0.8333, 0.5, 0.4283], ["Ga", 0.0, 0.8333, 0.4283], ["Ga", 1.0, 0.3333, 0.4283], ["N", 0.0, 0.5, 0.4148], ["N", 0.1667, 0.8333, 0.4148], ["N", 0.0, 0.0, 0.4148], ["N", 0.1667, 0.3333, 0.4148], ["N", 0.3333, 0.6667, 0.4148], ["N", 0.3333, 0.1667, 0.4148], ["N", 0.5, 0.5, 0.4148], ["N", 0.6667, 0.8333, 0.4148], ["N", 0.5, 0.0, 0.4148], ["N", 0.6667, 0.3333, 0.4148], ["N", 0.8333, 0.6667, 0.4148], ["N", 0.8333, 0.1667, 0.4148], ["Ga", 0.0, 0.5, 0.3734], ["Ga", 0.1667, 0.8333, 0.3734], ["Ga", 0.0, 0.0, 0.3734], ["Ga", 0.1667, 0.3333, 0.3734], ["Ga", 0.3333, 0.6667, 0.3734], ["Ga", 0.3333, 0.1667, 0.3734], ["Ga", 0.5, 0.5, 0.3734], ["Ga", 0.6667, 0.8333, 0.3734], ["Ga", 0.5, 0.0, 0.3734], ["Ga", 0.6667, 0.3333, 0.3734], ["Ga", 0.8333, 0.6667, 0.3734], ["Ga", 0.8333, 0.1667, 0.3734], ["N", 0.1667, 0.6667, 0.3599], ["N", 0.3333, 1.0, 0.3599], ["N", 0.1667, 0.1667, 0.3599], ["N", 0.3333, 0.5, 0.3599], ["N", 0.5, 0.8333, 0.3599], ["N", 0.5, 0.3333, 0.3599], ["N", 0.6667, 0.6667, 0.3599], ["N", 0.8333, 1.0, 0.3599], ["N", 0.6667, 0.1667, 0.3599], ["N", 0.8333, 0.5, 0.3599], ["N", 0.0, 0.8333, 0.3599], ["N", 1.0, 0.3333, 0.3599], ["H", 0.3333, 1.0, 0.3383], ["H", 0.1667, 0.1667, 0.3383], ["H", 0.3333, 0.5, 0.3383], ["H", 0.5, 0.8333, 0.3383], ["H", 0.6667, 0.6667, 0.3383], ["H", 0.6667, 0.1667, 0.3383], ["H", 0.8333, 0.5, 0.3383], ["H", 0.0, 0.8333, 0.3383], ["H", 1.0, 0.3333, 0.3383], ["Ga", 0.0059, 0.5128, 0.0002], ["Ga", 0.1682, 0.8364, 0.0012], ["Ga", 0.0001, 0.0053, 0.999], ["Ga", 0.1671, 0.3374, 0.999], ["Ga", 0.3367, 0.6705, 0.0067], ["Ga", 0.3425, 0.1755, 0.0002], ["Ga", 0.4942, 0.4954, 0.9957], ["Ga", 0.6701, 0.839, 0.9969], ["Ga", 0.495, 0.9982, 0.0009], ["Ga", 0.677, 0.3432, 0.9987], ["Ga", 0.8311, 0.6676, 0.0021], ["Ga", 0.8371, 0.1724, 0.9983], ["N", 0.1751, 0.6769, 0.0156], ["N", 0.3324, 0.0034, 0.0151], ["N", 0.1698, 0.1697, 0.0122], ["N", 0.3321, 0.5016, 0.0139], ["N", 0.5048, 0.8371, 0.0136], ["N", 0.5089, 0.3386, 0.0132], ["N", 0.6608, 0.6675, 0.0116], ["N", 0.8367, 0.0065, 0.0132], ["N", 0.6663, 0.1672, 0.0114], ["N", 0.8369, 0.5058, 0.0155], ["N", 0.002, 0.8394, 0.0133], ["N", 0.0013, 0.3402, 0.0126], ["Ga", 0.1664, 0.6677, 0.0562], ["Ga", 0.3331, 0.0006, 0.0554], ["Ga", 0.167, 0.1665, 0.054], ["Ga", 0.3335, 0.4984, 0.0551], ["Ga", 0.5026, 0.8352, 0.0552], ["Ga", 0.5023, 0.3346, 0.0541], ["Ga", 0.6643, 0.6662, 0.0535], ["Ga", 0.8339, 0.001, 0.0542], ["Ga", 0.6671, 0.1676, 0.0538], ["Ga", 0.8333, 0.5002, 0.0555], ["Ga", 0.0002, 0.8345, 0.0548], ["Ga", 0.0001, 0.334, 0.054], ["N", 0.0, 0.5, 0.0684], ["N", 0.1667, 0.8333, 0.0684], ["N", 0.0, 0.0, 0.0684], ["N", 0.1667, 0.3333, 0.0684], ["N", 0.3333, 0.6667, 0.0684], ["N", 0.3333, 0.1667, 0.0684], ["N", 0.5, 0.5, 0.0684], ["N", 0.6667, 0.8333, 0.0684], ["N", 0.5, 0.0, 0.0684], ["N", 0.6667, 0.3333, 0.0684], ["N", 0.8333, 0.6667, 0.0684], ["N", 0.8333, 0.1667, 0.0684], ["Ga", 0.0, 0.5, 0.1098], ["Ga", 0.1667, 0.8333, 0.1098], ["Ga", 0.0, 0.0, 0.1098], ["Ga", 0.1667, 0.3333, 0.1098], ["Ga", 0.3333, 0.6667, 0.1098], ["Ga", 0.3333, 0.1667, 0.1098], ["Ga", 0.5, 0.5, 0.1098], ["Ga", 0.6667, 0.8333, 0.1098], ["Ga", 0.5, 0.0, 0.1098], ["Ga", 0.6667, 0.3333, 0.1098], ["Ga", 0.8333, 0.6667, 0.1098], ["Ga", 0.8333, 0.1667, 0.1098], ["N", 0.1667, 0.6667, 0.1233], ["N", 0.3333, 1.0, 0.1233], ["N", 0.1667, 0.1667, 0.1233], ["N", 0.3333, 0.5, 0.1233], ["N", 0.5, 0.8333, 0.1233], ["N", 0.5, 0.3333, 0.1233], ["N", 0.6667, 0.6667, 0.1233], ["N", 0.8333, 1.0, 0.1233], ["N", 0.6667, 0.1667, 0.1233], ["N", 0.8333, 0.5, 0.1233], ["N", 0.0, 0.8333, 0.1233], ["N", 1.0, 0.3333, 0.1233], ["Ga", 0.1667, 0.6667, 0.1647], ["Ga", 0.3333, 1.0, 0.1647], ["Ga", 0.1667, 0.1667, 0.1647], ["Ga", 0.3333, 0.5, 0.1647], ["Ga", 0.5, 0.8333, 0.1647], ["Ga", 0.5, 0.3333, 0.1647], ["Ga", 0.6667, 0.6667, 0.1647], ["Ga", 0.8333, 1.0, 0.1647], ["Ga", 0.6667, 0.1667, 0.1647], ["Ga", 0.8333, 0.5, 0.1647], ["Ga", 0.0, 0.8333, 0.1647], ["Ga", 1.0, 0.3333, 0.1647], ["N", 0.0, 0.5, 0.1782], ["N", 0.1667, 0.8333, 0.1782], ["N", 0.0, 0.0, 0.1782], ["N", 0.1667, 0.3333, 0.1782], ["N", 0.3333, 0.6667, 0.1782], ["N", 0.3333, 0.1667, 0.1782], ["N", 0.5, 0.5, 0.1782], ["N", 0.6667, 0.8333, 0.1782], ["N", 0.5, 0.0, 0.1782], ["N", 0.6667, 0.3333, 0.1782], ["N", 0.8333, 0.6667, 0.1782], ["N", 0.8333, 0.1667, 0.1782], ["Ga", 0.0, 0.5, 0.2196], ["Ga", 0.1667, 0.8333, 0.2196], ["Ga", 0.0, 0.0, 0.2196], ["Ga", 0.1667, 0.3333, 0.2196], ["Ga", 0.3333, 0.6667, 0.2196], ["Ga", 0.3333, 0.1667, 0.2196], ["Ga", 0.5, 0.5, 0.2196], ["Ga", 0.6667, 0.8333, 0.2196], ["Ga", 0.5, 0.0, 0.2196], ["Ga", 0.6667, 0.3333, 0.2196], ["Ga", 0.8333, 0.6667, 0.2196], ["Ga", 0.8333, 0.1667, 0.2196], ["N", 0.1667, 0.6667, 0.2331], ["N", 0.3333, 1.0, 0.2331], ["N", 0.1667, 0.1667, 0.2331], ["N", 0.3333, 0.5, 0.2331], ["N", 0.5, 0.8333, 0.2331], ["N", 0.5, 0.3333, 0.2331], ["N", 0.6667, 0.6667, 0.2331], ["N", 0.8333, 1.0, 0.2331], ["N", 0.6667, 0.1667, 0.2331], ["N", 0.8333, 0.5, 0.2331], ["N", 0.0, 0.8333, 0.2331], ["N", 1.0, 0.3333, 0.2331], ["H", 0.3333, 1.0, 0.2546], ["H", 0.1667, 0.1667, 0.2546], ["H", 0.3333, 0.5, 0.2546], ["H", 0.5, 0.8333, 0.2546], ["H", 0.6667, 0.6667, 0.2546], ["H", 0.6667, 0.1667, 0.2546], ["H", 0.8333, 0.5, 0.2546], ["H", 0.0, 0.8333, 0.2546], ["H", 1.0, 0.3333, 0.2546], ["O", 0.1346, 0.4395, 0.6793], ["N", 0.1703, 0.8288, 0.8738], ["Al", 0.9917, 0.839, 0.948], ["P", 0.2581, 0.7471, 0.8756], ["N", 0.168, 0.1312, 0.6781], ["O", 0.6817, 0.3578, 0.6331], ["Al", 0.0807, 0.602, 0.7305], ["N", 0.9752, 0.7426, 0.917], ["N", 0.2464, 0.6109, 0.7217], ["O", 0.9223, 0.3676, 0.8703], ["O", 0.6342, 0.13, 0.9259], ["O", 0.8203, 0.1305, 0.7246], ["Al", 0.4876, 0.9405, 0.6907], ["P", 0.1708, 0.1605, 0.6433], ["O", 0.3745, 0.1445, 0.9628], ["N", 0.3506, 0.788, 0.7798], ["O", 0.4872, 0.0402, 0.6269], ["O", 0.0445, 0.5983, 0.9666], ["P", 0.805, 0.1399, 0.6941], ["O", 0.2281, 0.9784, 0.7694], ["P", 0.3019, 0.3817, 0.9427], ["P", 0.3945, 0.6913, 0.6487], ["O", 0.7951, 0.6094, 0.7242], ["O", 0.8072, 0.728, 0.8163], ["P", 0.775, 0.016, 0.8756], ["O", 0.4197, 0.5818, 0.8692], ["Al", 0.252, 0.2493, 0.8838], ["N", 0.2983, 0.1459, 0.6317], ["O", 0.656, 0.5629, 0.7797], ["O", 0.6786, 0.8803, 0.96], ["P", 0.6047, 0.4066, 0.656], ["O", 0.035, 0.0015, 0.7241], ["Al", 0.7766, 0.752, 0.8517], ["P", 0.631, 0.8051, 0.7263], ["O", 0.1855, 0.0977, 0.8659], ["O", 0.6554, 0.0839, 0.6827], ["O", 0.8872, 0.2798, 0.679], ["N", 0.0129, 0.0064, 0.6329], ["O", 0.3619, 0.1415, 0.7251], ["Al", 0.2656, 0.5073, 0.8898], ["O", 0.8321, 0.022, 0.9059], ["O", 0.1661, 0.855, 0.6319], ["Al", 0.2759, 0.9596, 0.734], ["O", 0.163, 0.3262, 0.9606], ["O", 0.8555, 0.6813, 0.9637], ["O", 0.8914, 0.6615, 0.631], ["O", 0.3844, 0.5974, 0.675], ["Al", 0.4765, 0.4501, 0.7903], ["P", 0.2591, 0.5214, 0.6974], ["N", 0.7452, 0.4809, 0.6763], ["N", 0.4361, 0.4279, 0.9604], ["O", 0.0873, 0.5502, 0.7659], ["O", 0.9639, 0.9786, 0.9585], ["O", 0.2635, 0.261, 0.9205], ["O", 0.3074, 0.5019, 0.9244], ["O", 0.5059, 0.6992, 0.6291], ["O", 0.9388, 0.595, 0.8735], ["N", 0.3353, 0.9966, 0.8234], ["Al", 0.0045, 0.8294, 0.6466], ["O", 0.1064, 0.72, 0.8065], ["O", 0.8519, 0.1764, 0.9584], ["O", 0.1041, 0.7808, 0.7347], ["O", 0.8885, 0.127, 0.8563], ["P", 0.8701, 0.0221, 0.6435], ["N", 0.1543, 0.5883, 0.8879], ["O", 0.5375, 0.6377, 0.7245], ["O", 0.4077, 0.8229, 0.6618], ["O", 0.7768, 0.8312, 0.7264], ["P", 0.0061, 0.753, 0.8852], ["P", 0.3358, 0.0027, 0.9505], ["P", 0.7813, 0.479, 0.7106], ["O", 0.36, 0.0125, 0.6791], ["O", 0.4165, 0.938, 0.9647], ["Al", 0.8249, 0.0124, 0.9438], ["O", 0.5575, 0.4881, 0.6375], ["P", 0.8036, 0.6386, 0.7917], ["O", 0.4584, 0.4801, 0.8252], ["O", 0.5828, 0.8466, 0.7004], ["N", 0.874, 0.1557, 0.631], ["N", 0.8927, 0.0456, 0.6784], ["O", 0.6011, 0.8606, 0.7532], ["N", 0.8994, 0.4402, 0.9186], ["O", 0.175, 0.9002, 0.9608], ["O", 0.9321, 0.5028, 0.7101], ["O", 0.9753, 0.4512, 0.6324], ["O", 0.7507, 0.8815, 0.6336], ["Al", 0.8961, 0.5567, 0.9465], ["O", 0.358, 0.0075, 0.9189], ["Al", 0.0122, 0.3074, 0.8501], ["P", 0.4285, 0.4921, 0.7366], ["O", 0.9441, 0.817, 0.8652], ["Al", 0.8583, 0.4975, 0.6459], ["Al", 0.2825, 0.6159, 0.7636], ["O", 0.9167, 0.7493, 0.7702], ["Al", 0.0989, 0.8023, 0.7749], ["N", 0.3703, 0.504, 0.7662], ["Al", 0.7815, 0.2715, 0.9382], ["Al", 0.0139, 0.3258, 0.6514], ["Al", 0.3334, 0.9989, 0.6425], ["Al", 0.4868, 0.9277, 0.759], ["O", 0.1624, 0.3419, 0.872], ["O", 0.4274, 0.359, 0.8714], ["O", 0.4086, 0.9201, 0.7251], ["O", 0.681, 0.344, 0.7262], ["Al", 0.2945, 0.8166, 0.8144], ["O", 0.6464, 0.5863, 0.8619], ["O", 0.2608, 0.6251, 0.6307], ["P", 0.9766, 0.4912, 0.8898], ["N", 0.9752, 0.8485, 0.6835], ["O", 0.4881, 0.3042, 0.6745], ["O", 0.4966, 0.4051, 0.7351], ["P", 0.4884, 0.5019, 0.8574], ["Al", 0.5159, 0.2576, 0.7469], ["Al", 0.2328, 0.9892, 0.8526], ["O", 0.3063, 0.7363, 0.8456], ["O", 0.5101, 0.1006, 0.7665], ["Al", 0.516, 0.999, 0.9051], ["O", 0.7565, 0.3829, 0.9627], ["N", 0.1596, 0.2944, 0.6348], ["Al", 0.0118, 0.5292, 0.8017], ["O", 0.3887, 0.8219, 0.8941], ["O", 0.4456, 0.2766, 0.7824], ["O", 0.7316, 0.8742, 0.8617], ["O", 0.6416, 0.0259, 0.8772], ["O", 0.8477, 0.5292, 0.7979], ["Al", 0.3451, 0.1587, 0.689], ["P", 0.0172, 0.0068, 0.6921], ["Al", 0.3798, 0.0961, 0.7915], ["O", 0.3129, 0.4263, 0.7118], ["O", 0.0372, 0.4086, 0.8196], ["Al", 0.9161, 0.7944, 0.7237]]}, "definitions": "The barrier for holes is the channel's valence edge less the insulator's, and that for electrons is the insulator's conduction edge less the channel's. By our own rule, the glass's valence edge passes over one filled level for every 20 anions, which in oxides usually puts it 0.2 to 0.7 eV under the highest, and with nitrogen can put it further. Its conduction edge passes over up to as many empty levels that are spread over fewer than ten atoms.", "run_times": ["r²SCAN and HSE06 on the channel's crystal (4 atoms): 11 s on 16 vCPUs (Intel Xeon).", "melt, quench and vibrations of the glass with PET-MAD, 6 runs (123 atoms): 1,930 to 3,199 s each on 4 vCPUs (AMD EPYC).", "r²SCAN relaxation of the glass in the DFT code, 4 runs (123 atoms): 199 to 381 s each on 16 vCPUs (Intel Xeon).", "levels of the glass in the DFT code, once with HSE06 and twice with dielectric-dependent PBE0, 4 runs (123 atoms): 286 to 351 s each on 16 vCPUs (Intel Xeon).", "r²SCAN relaxation of the glass in the DFT code, with no result, 2 runs: 347 to 522 s each on 16 vCPUs (Intel Xeon).", "melt and quench of the insulator on the channel with PET-MAD, 10 runs (299 atoms): 943 to 1,891 s each on 16 vCPUs (AMD EPYC, Intel Xeon).", "r²SCAN relaxation of the stack in the DFT code, 10 runs (389 atoms): 384 to 1,148 s each on 16 vCPUs (Intel Xeon)."]}